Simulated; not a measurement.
{"formula": "P4O6S", "space_group": "P2_1/c", "property": "effective masses", "method": {"name": "r²SCAN+rVV10 without spin–orbit coupling or phonons, as the bare bands' conductivity masses, averaged over each edge's carriers at 300 K", "program": "The DFT code and BoltzTraP2 26.3.1", "known_error": "We have no test on crystals of molecules, whose masses depend strongly on the functional, and whose real carriers often hop as small polarons."}, "notes": ["A carrier's mass is the harmonic mean over directions.", "The distance to the next band is the least at one k-point, among the states within 0.1 eV of the edge.", "Coordinates of k are in the reciprocal axes of the conventional cell.", "The remaining notes are on the crystal's structure and ground state.", "In a crystal of molecules, the gap in r²SCAN+rVV10 was typically 35 to 45% narrower than by G₀W₀ in our tests."], "structure": {"cell": {"a": 8.159, "b": 9.072, "c": 9.447, "beta": 89.97}, "sites": [["P", "4e", 0.0276, 0.0427, 0.2705], ["P", "4e", 0.2991, 0.6113, 0.9016], ["P", "4e", 0.3134, 0.2111, 0.3515], ["P", "4e", 0.3264, 0.0053, 0.1094], ["O", "4e", 0.0981, 0.5832, 0.8718], ["O", "4e", 0.1105, 0.1894, 0.3304], ["O", "4e", 0.122, 0.0152, 0.1249], ["O", "4e", 0.3511, 0.0597, 0.4405], ["O", "4e", 0.3633, 0.614, 0.7361], ["O", "4e", 0.3732, 0.1605, 0.192], ["S", "4e", 0.2039, 0.5514, 0.2444]], "relaxed_in": "r²SCAN+rVV10", "starting_structure": "a calculated one from the Materials Project"}, "values": {"electron_mass_mₑ": 2.1, "electron_masses_by_direction_mₑ": {"at 3° from the normal to the ab plane": 1.4, "at 3° from a": 1.9, "along b": 4.7}, "electron_density_of_states_mass_mₑ": 3.9, "effective_density_of_conduction_states_at_300_K_per_cm3": 1.9e+20, "conduction_bottom_at": "zone-boundary point k = (0, 0.5, 0)", "distance_to_the_next_conduction_band_eV": 0.0, "hole_mass_mₑ": 1.2, "hole_masses_by_direction_mₑ": {"at 20° from [10−1]": 0.63, "at 20° from a": 1.3, "along b": 7.8}, "hole_density_of_states_mass_mₑ": 1.6, "effective_density_of_valence_states_at_300_K_per_cm3": 5.2e+19, "valence_top_at": "zone-boundary point k = (0.5, 0, 0)", "distance_to_the_next_valence_band_eV": 0.0}, "ground_state": {"method": "r²SCAN+rVV10", "program": "dft", "energy_above_hull_meV_per_atom": 128, "magnetic_order": "none"}, "notes_on_the_results": {"notes": ["Two bands meet at the conduction bottom, to within 5 meV."]}, "run_times": {"this_property": ["r²SCAN+rVV10 single point with band energies, 6 runs (44 atoms, 16 k-points): from 6 s (bands at 1 k-point) to 2.9 min (bands at 320 k-points) on 16 vCPUs, summing to 6.5 min.", "BoltzTraP2, band interpolation and Boltzmann transport (44 atoms, 11 bands, 475 irreducible k-points): 4 s on 4 vCPUs (AMD EPYC).", "Together these used 1.7 vCPU-hours."]}}